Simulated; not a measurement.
{"step": "C• + H₂ → C–H + H", "site": "a dangling bond on C, backed by three C", "place": "0.8 Å into the diamond from interface 2, diamond(111) under SiO₂", "stack": "SiO₂ on diamond(111)", "series": ["the step X• + H₂ → X–H + H (X is the site's own atom), at the dangling bonds in a stack of SiO₂ on diamond(111)"], "model": "The clean cell has 294 atoms and is 10.1 × 11.0 Å in the plane. It repeats 10 Å of diamond and 10 Å of amorphous SiO₂, with no vacuum. In the plane the diamond has r²SCAN's lattice constant (a = 3.560 Å). The film is one small, fully bonded network of about 2.2 g/cm³, which stands in for the glass. Each face has 18 C–O bonds to the film. In r²SCAN the oxide's conduction band lies under the diamond's. The cell is one of 48 networks that were annealed by switching bonds under a model of springs, with four H atoms on chosen sorts of site. The learned potential PET-MAD relaxed the lowest, and r²SCAN chose among eight for a low energy, a clean gap, a small field in the channel and a usual density. The cell was aged until 47 anneals and pushes with PET-MAD proposed nothing that r²SCAN put 0.01 eV lower. r²SCAN then relaxed its atoms and its period. A real interface has many local structures, and this is only one.", "method": "Plane-wave PAW DFT in our DFT code, with waves that fade out about a cutoff of 510 eV and end at 561, the one k-point (¼, ¼, ¼) and 0.01 eV of Gaussian smearing. A model of springs sketched routes for this step, with its possible partners and the sides from which they meet. PET-MAD and another learned potential followed those, and proposed 3 routes. The meta-GGA r²SCAN took a single point at each one's top, and relaxed the ends of the lowest 1, with all atoms free in a fixed lattice. It ran a climbing-image nudged elastic band of five inner images on 1 of them. The screened hybrid HSE06 then relaxed that route's ends and band again. The values in the double range-separated hybrid HISS and the long-range corrected hybrid LC-ωPBE are single points on HSE06's structures. The values in r²SCAN+rVV10 and the GGA RPBE are single points on r²SCAN's structures. The periodic images of each stage's fitted dipole are removed by this study's own model of layered dielectrics. Every functional's start, top and end were solved with a search for lower electronic states. This is one step at one site of one model, and another mechanism can be lower. The energies have no vibrations, tunnelling or temperature.", "known_errors": "Against 10 measured activation energies of H₂'s reaction with dangling bonds and of the H's loss, with zero-point terms, HSE06 was 0.35 eV off on average (16% of their size). That missed our marks, but beat predicting no change between like cases. The others' mean misses were: HISS 0.36 eV (17%), r²SCAN 0.39 eV (18%). At the Si and Ge of a channel, its barriers counted from H₂ in the gas were on average 0.33 eV too low (21%), and its energies to free an H atom 0.48 eV too high (18%). Some of the measured barriers count from H₂ dissolved in the oxide, which could move that first error by 0.1 eV (6%) either way. Those are all in Si, SiGe, SiC or SiO₂, and no other material's, passivant's or step's energy was checked. In 162 cases drawn at random, a wider search from another seed found a top over 0.1 eV lower in r²SCAN for 11, by up to 1.05 eV (65% of its barrier). In 124 cases, VASP's r²SCAN barrier on the same structures differed by 0.01 eV on average (0.9%). A site alone was relaxed once from the clean stack's structure, with no search for lower forms. ", "conventions": "The reaction energy is the end's less the start's. Each is this route's own local minimum, with the reactants or the products side by side, and their lowest form can lie well under it. Atoms keep their numbers in the clean stack, but for added ones and the site's own H, which follow those, and z runs across the layers. Each near atom is given in one periodic image, so a bond may cross the cell's edge. An IAO charge is an atom's charge in our DFT code's intrinsic atomic orbitals.", "bonds_in_HSE06": {"broken": ["H295–H296"], "formed": ["C14–H295"]}, "barrier_eV": {"HSE06": 0.08, "HISS": 0.18, "LC-ωPBE": 0.15, "r²SCAN": 0.07, "r²SCAN+rVV10": 0.06, "RPBE": 0.01}, "reverse_barrier_eV": {"HSE06": 0.33, "HISS": 0.41, "LC-ωPBE": 0.46, "r²SCAN": 0.25, "r²SCAN+rVV10": 0.26, "RPBE": 0.17}, "reaction_energy_eV": {"HSE06": -0.24, "HISS": -0.23, "LC-ωPBE": -0.32, "r²SCAN": -0.18, "r²SCAN+rVV10": -0.2, "RPBE": -0.16}, "eV over the neutral dangling bond alone and H₂ in the gas": {"start": {"HSE06": 0.75, "HISS": 0.66, "LC-ωPBE": 0.74, "r²SCAN": 0.68, "r²SCAN+rVV10": 0.56, "RPBE": 1.16}, "top": {"HSE06": 0.83, "HISS": 0.84, "LC-ωPBE": 0.89, "r²SCAN": 0.75, "r²SCAN+rVV10": 0.62, "RPBE": 1.17}, "end": {"HSE06": 0.51, "HISS": 0.43, "LC-ωPBE": 0.42, "r²SCAN": 0.5, "r²SCAN+rVV10": 0.36, "RPBE": 1.0}}, "eV over the neutral passivated site alone and a free H atom": {"start": {"HSE06": 0.71, "HISS": 0.67, "LC-ωPBE": 0.79, "r²SCAN": 0.46, "r²SCAN+rVV10": 0.4, "RPBE": 0.85}, "top": {"HSE06": 0.79, "HISS": 0.85, "LC-ωPBE": 0.94, "r²SCAN": 0.54, "r²SCAN+rVV10": 0.46, "RPBE": 0.86}, "end": {"HSE06": 0.47, "HISS": 0.44, "LC-ωPBE": 0.48, "r²SCAN": 0.29, "r²SCAN+rVV10": 0.2, "RPBE": 0.69}}, "reaction_energy_between_the_separated_parts_eV": {"HSE06": 0.04, "HISS": -0.01, "LC-ωPBE": -0.05, "r²SCAN": 0.22, "r²SCAN+rVV10": 0.16, "RPBE": 0.32}, "agreement_of_the_functionals": {"spread_of_the_barrier": "0.17 eV, where HSE06's barrier is 0.08 eV", "all_give_the_reaction_energy_one_sign": true}, "paths": {"HSE06": {"distance_along_it_angstrom": [0.0, 0.36, 0.74, 1.0, 1.25, 1.47, 1.76], "uncorrected_energy_eV": [0.0, 0.02, 0.08, -0.11, -0.21, -0.23, -0.24], "lengths_angstrom": {"C14–H295": [2.03, 1.82, 1.48, 1.16, 1.1, 1.09, 1.09], "H295–H296": [0.74, 0.75, 0.82, 1.11, 1.39, 1.51, 1.68]}}, "r²SCAN": {"distance_along_it_angstrom": [0.0, 0.21, 0.44, 0.7, 0.96, 1.27, 1.53], "uncorrected_energy_eV": [0.0, 0.01, 0.03, 0.07, -0.1, -0.17, -0.18], "lengths_angstrom": {"C14–H295": [1.99, 1.87, 1.71, 1.46, 1.16, 1.1, 1.09], "H295–H296": [0.74, 0.75, 0.76, 0.83, 1.13, 1.4, 1.56]}}}, "hydrogen's_vibrations_in_r²SCAN": {"moving_atoms_with_all_others_held": ["H295", "H296"], "harmonic_modes_per_cm": {"start": [299, 453, 482, 539, 700, 4308], "top": ["640i", 557, 582, 993, 998, 2524], "end": [233, 410, 748, 1224, 1229, 2843], "H₂ in the gas": [4437]}, "zero_point_energy_to_add_eV": {"barrier": {"H": -0.07, "D": -0.049}, "top_over_H₂_in_the_gas": {"H": 0.08, "D": 0.05}, "reverse_barrier": {"H": -0.064, "D": -0.045}, "reaction_energy": {"H": -0.006, "D": -0.004}}}, "rates": {"about": "Estimates as (kT/h) exp(−barrier/kT), with any zero-point term above, and with no entropy or tunnelling. They are for atoms that already lie as at that end, so the supply of a reactant isn't in them. A barrier under 0.15 eV has none, nor has a path with no top between its ends, or an end that is held or that lies over a dip. The isotope ratio is from the harmonic partition functions of the modes above. An error of 0.1 eV is a factor of 18 at 125 °C, and of 6 at 400 °C.", "reverse at 125 °C": {"log10_per_second": {"HSE06": 9.6, "HISS": 8.5, "LC-ωPBE": 7.9, "r²SCAN": 10.6, "r²SCAN+rVV10": 10.4}, "spread_in_decades": 2.7, "rate_over_that_with_D_for_every_moving_H": 2.1}, "reverse at 400 °C": {"log10_per_second": {"HSE06": 11.2, "HISS": 10.6, "LC-ωPBE": 10.2, "r²SCAN": 11.8, "r²SCAN+rVV10": 11.7}, "spread_in_decades": 1.6, "rate_over_that_with_D_for_every_moving_H": 1.7}}, "electrons_in_HSE06": {"gap of diamond, eV": 5.29, "start": {"iao_charges": {"H295": 0.02, "H296": -0.02, "C14": -0.01}, "hirshfeld_spins": {"C14": 0.56}, "localised orbitals over the valence edge of diamond": [{"eV": -0.09, "spin": "up", "filling": 1.0, "largest_shares": {"C14": 0.39}}, {"eV": 3.12, "spin": "down", "filling": 0.0, "largest_shares": {"C14": 0.49, "H295": 0.07}}]}, "top": {"iao_charges": {"H295": 0.05, "H296": -0.01, "C14": -0.04}, "hirshfeld_spins": {"C14": 0.41, "H296": 0.21, "H295": 0.06}, "localised orbitals over the valence edge of diamond": [{"eV": 0.27, "spin": "up", "filling": 1.0, "largest_shares": {"C14": 0.3, "H296": 0.23, "H295": 0.09}}, {"eV": 3.05, "spin": "down", "filling": 0.0, "largest_shares": {"C14": 0.33, "H296": 0.25, "H295": 0.1}}]}, "end": {"iao_charges": {"H295": 0.17, "H296": 0.0, "C14": -0.15}, "hirshfeld_spins": {"H296": 0.61}, "localised orbitals over the valence edge of diamond": [{"eV": -1.12, "spin": "up", "filling": 1.0, "largest_shares": {"H296": 0.21}}, {"eV": 3.77, "spin": "down", "filling": 0.0, "largest_shares": {"H296": 0.55}}]}}, "ends_in_HSE06": {"start": [{"atom": "H295", "bonds_angstrom": {"H296": 0.741}}, {"atom": "H296", "bonds_angstrom": {"H295": 0.741}}, {"atom": "C14", "bonds_angstrom": {"C39": 1.493, "C29": 1.493, "C22": 1.494}, "bond_angles_degrees": [113.9, 113.9, 114.0]}], "end": [{"atom": "H295", "bonds_angstrom": {"C14": 1.087}}, {"atom": "H296", "bonds_angstrom": {}}, {"atom": "C14", "bonds_angstrom": {"H295": 1.087, "C39": 1.524, "C22": 1.524, "C29": 1.524}, "bond_angles_degrees": [108.5, 108.5, 108.6, 110.3, 110.4, 110.4]}]}, "near_atoms_in_HSE06_angstrom": {"start": {"H296": [-0.05, -0.19, -0.38], "H295": [-0.03, 0.06, 0.32], "O234": [0.37, 0.52, -2.25], "C14": [0.03, 0.07, 2.35], "O274": [-1.15, -2.11, 0.84], "O261": [-2.44, 0.05, 0.77], "O265": [1.27, -2.07, 0.79], "O270": [1.24, 2.2, 0.75], "O267": [2.5, 0.13, 0.82], "O237": [-1.27, 2.15, 0.84], "Si224": [-2.41, -1.44, 0.13], "C29": [-1.22, -0.66, 2.73], "C22": [1.29, -0.65, 2.73], "C39": [0.03, 1.51, 2.73], "C13": [-1.21, -2.11, 2.22], "C18": [-2.48, 0.06, 2.18], "C2": [1.29, -2.1, 2.19], "C9": [1.28, 2.24, 2.17], "C12": [2.54, 0.09, 2.21], "C16": [-1.24, 2.22, 2.22], "C49": [-1.23, -0.66, 4.26], "C42": [1.3, -0.66, 4.27], "C59": [0.04, 1.53, 4.26]}, "top, those over 0.1 Å from the start": {"H296": [0.0, 0.0, 0.0], "H295": [0.03, 0.05, 0.82], "O234": [0.32, 0.46, -2.12]}, "end, those over 0.1 Å from the start": {"H296": [-0.16, -0.57, -0.38], "H295": [0.03, 0.07, 1.16], "O234": [0.36, 0.51, -2.13], "C14": [0.04, 0.07, 2.25]}}, "run_times": ["r²SCAN relaxation in our DFT code (294 atoms): 35 s on 16 vCPUs (AMD EPYC).", "r²SCAN single point with a search for lower states in our DFT code, 5 runs (293 to 295 atoms): 80 to 345 s each on 16 vCPUs (AMD EPYC, Intel Xeon).", "sketches of the reaction's routes from a model of springs: 3 s on 2 vCPUs (Intel Xeon).", "searches for saddles and their ends with a learned potential, and not DFT (295 atoms): 15 s on one shared H100.", "r²SCAN single point in our DFT code, 3 runs (295 atoms): 64 to 76 s each on 16 vCPUs (Intel Xeon).", "r²SCAN relaxation of a reaction's end in our DFT code, 3 runs (293 to 295 atoms): 86 to 143 s each on 16 vCPUs (AMD EPYC, Intel Xeon, Intel Xeon 6975P-C).", "search of the reaction's routes with the learned potential PET-MAD (295 atoms): 1,496 s on 16 vCPUs (AMD EPYC).", "r²SCAN elastic band in our DFT code (295 atoms): 2,334 s on 16 vCPUs (Intel Xeon).", "HSE06 relaxation in our DFT code (294 atoms): 226 s on 16 vCPUs (AMD EPYC).", "HSE06 single point with a search for lower states in our DFT code (294 atoms): 32 s on one H200.", "HSE06 relaxation of a reaction's end in our DFT code, 2 runs (295 atoms): 1,081 to 1,155 s each on 16 vCPUs (AMD EPYC 9755, Intel Xeon).", "HSE06 elastic band in our DFT code (295 atoms): 114 s on one H100.", "HSE06 single point with a search for lower states in our DFT code, 3 runs (295 atoms): 30 to 31 s each on one H100.", "HSE06 relaxation of a reaction's end in our DFT code (293 atoms): 16 s on one H100.", "HSE06 single point with a search for lower states in our DFT code (293 atoms): 972 s on 16 vCPUs (Intel Xeon).", "HISS single point with a search for lower states in our DFT code, 2 runs (293 to 295 atoms): 743 to 2,232 s each on 16 vCPUs (AMD EPYC, AMD EPYC 9755).", "HISS single point with a search for lower states in our DFT code (294 atoms): 50 s on one H200.", "HISS single point with a search for lower states in our DFT code, 2 runs (295 atoms): 43 s each on one H100.", "RPBE single point with a search for lower states in our DFT code, 5 runs (293 to 295 atoms): 72 to 218 s each on 16 vCPUs (AMD EPYC 9755, Intel Xeon).", "r²SCAN+rVV10 single point with a search for lower states in our DFT code, 5 runs (293 to 295 atoms): 104 to 242 s each on 16 vCPUs (AMD EPYC, Intel Xeon).", "LC-ωPBE single point with a search for lower states in our DFT code, 4 runs (293 to 295 atoms): 3,081 to 7,890 s each on 16 vCPUs (AMD EPYC 9755, Intel Xeon, Intel Xeon 6975P-C).", "LC-ωPBE single point with a search for lower states in our DFT code (295 atoms): 55 s on one H100.", "r²SCAN displacements of hydrogen in our DFT code, 3 runs (295 atoms): 441 to 1,448 s each on 16 vCPUs (AMD EPYC 9755, Intel Xeon)."]}